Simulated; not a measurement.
{"formula": "Hf2Nb2Zn", "space_group": "I4/mmm", "property": "electron–phonon coupling and superconductivity", "method": {"name": "Harmonic phonons and their coupling to the electrons by linear response in PBEsol, with spin–orbit coupling, and then the isotropic Eliashberg equations, with an assumed μ* of 0.13, the conventional value (arXiv:cond-mat/9604124), which we take at the phonons' root mean square energy", "program": "dft", "known_error": "In our tests on 11 heavy superconductors it gave 0.4 to 3.4 times the measured transition temperatures, and typically 0.8 times."}, "notes": ["The mesh of phonons stands for a supercell 14 Å wide. The electrons' smearing of 0.4 eV, with which the phonons were calculated, can hide a weak charge-density wave. For the sums over the Fermi surface, the phonons and their coupling were interpolated onto a much denser mesh.", "Our own script gets the gap at 0 K, which is Δ and not 2Δ, from the isotropic transition by Mitrović's fit, the coherence length from that gap, and the penetration depth from λ and the plasma energy, as means over directions for a crystal without defects.", "It's in PBEsol since we don't run r²SCAN's linear response with spin–orbit coupling."], "caution": "Some of these results are doubtful; see the notes after them.", "values": {"electron_phonon_coupling_lambda": 0.81, "lambda_by_the_element_that_moves": {"Hf": 0.35, "Nb": 0.33, "Zn": 0.13}, "three_lowest_branches_share_of_lambda_percent": 31, "most_strongly_coupled_share_of_the_zone_that_gives_half_of_lambda_percent": 46, "superconducting_temperature_K": 5.9, "superconducting_temperature_at_other_mu_star_K": {"0.10": 7.5, "0.16": 4.4}, "superconducting_temperature_anisotropic_K": 6.4, "superconducting_temperature_by_mcmillans_formula_K": 6.2, "superconducting_temperature_by_allen_and_dynes_formula_K": 6.5, "superconducting_gap_meV": 0.93, "gap_spread_percent": 36, "london_penetration_depth_nm": 52, "coherence_length_nm": 50, "sommerfeld_coefficient_with_phonon_enhancement_mJ_per_K2_per_mol_of_formula_units": 24, "states_of_both_spins_at_fermi_level_per_eV_per_atom": 1.12, "plasma_energy_eV": 5.1, "root_mean_square_fermi_speed_1e6_m_per_s": 0.4, "coupling_weighted_logarithmic_mean_phonon_energy_meV": 14, "coupling_weighted_root_mean_square_phonon_energy_meV": 16, "lambda_times_mean_square_phonon_energy_meV2": 220, "phonon_energy_below_which_half_of_lambda_lies_meV": 16, "highest_phonon_energy_meV": 27}, "structure": {"cell": {"a": 3.358, "c": 16.661}, "sites": [["Hf", "4e", 0, 0, 0.4005], ["Nb", "4e", 0, 0, 0.2055], ["Zn", "2a", 0, 0, 0]], "relaxed_in": "r²SCAN", "starting_structure": "a calculated one from the Alexandria database"}, "ground_state": {"method": "r²SCAN", "program": "dft", "energy_above_hull_meV_per_atom": 10, "magnetic_order": "none"}, "notes_on_the_results": {"notes": ["The values aren't for the structure given, but for the one to which it relaxes again in PBEsol without spin–orbit coupling, where its volume is 2.8% smaller.", "The density of states is averaged over much less than 0.1 eV, and a mean over that range differs from it.", "The anisotropic transition temperature is from equations that let the gap vary over the Fermi surface, and follow the density of states away from the Fermi level. At a quarter of that temperature, the middle 90% of the states at the Fermi level have gaps of 0.85 to 1.21 meV, a spread of 36% of their mean.", "With an eighth of the points on the mesh for the Fermi surface, λ comes out within 1%, and the transition within 0.1 K. The full mesh's density of states is within 3% of the converged one. The phonons' own mesh wasn't refined. The phonons were calculated directly at none of the wavevectors that would double the primitive cell, so an instability there could be missed."]}, "run_times": {"this_property": ["PBEsol single point, 2 runs (5 atoms): 5 s (100 k-points) and 12 s (1,125 k-points) on 4 vCPUs (Intel Xeon).", "PBEsol relaxation, 2 runs (5 atoms): 17 s (512 k-points, 6 steps) and 27 s (1,125 k-points, 5 steps) on 4 vCPUs (Intel Xeon).", "PBEsol+SOC DFPT electron–phonon coupling with its ground state, Boltzmann resistivity and Eliashberg equations (5 atoms, 200 k-points, 25-point q-mesh, 5,400-point fine k- and q-mesh): 37 min on 60 vCPUs (Intel Xeon).", "Together these used 37 vCPU-hours."]}}